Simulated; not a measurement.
{"formula": "Cr2O3", "space_group": "R-3c", "property": "the elastic constants, and the bulk, shear and Young's moduli", "method": {"name": "small strains, starting from the crystal as relaxed in r²SCAN+D3", "program": "our DFT code", "run_in": "r²SCAN+D3", "as_run": ["Our DFT code strained the relaxed crystal, in r²SCAN+D3."], "in_general": "The cell is strained slightly along each independent direction, its atoms are relaxed, and the elastic constants are read from the stresses, in the ground state's own method and magnetic order. The moduli are Hill's means for a dense polycrystal at 0 K. They say how a perfect crystal gives at first, and nothing of when it yields or breaks. Our DFT code, VASP or ABINIT gives the forces and stresses, and our own scripts fit the constants to them. Outside our DFT code they also relax the atoms, and they correct VASP's stress for its cutoff."}, "notes": ["Our DFT code strained the relaxed crystal, in r²SCAN+D3."], "values": {"bulk_modulus_in_GPa": 238, "shear_modulus_in_GPa": 119, "Young's_modulus_in_GPa": 305}, "structure": {"cell": {"a": 4.931, "c": 13.612}, "sites": [["Cr", "12c", 0, 0, 0.1532], ["O", "18e", 0.3078, 0, 0.25]], "relaxed_in": "r²SCAN+D3", "starting_structure": "a measured one from the Crystallography Open Database"}, "notes_on_the_results": {"notes": ["Elastic constants in GPa (atoms relaxed under strains of about 1%, x along a and y in the plane of a and b): C₁₁ = 370, C₁₂ = 155, C₁₃ = 183, C₃₃ = 362, C₄₄ = 159, C₁₄ = −24.3.", "A polycrystal, by Hill's mean: bulk modulus 238 GPa, shear modulus 119 GPa, Young's modulus 305 GPa, Poisson's ratio 0.29."]}, "run_times": {"this_calculation": ["Our DFT code, r²SCAN+D3 relaxation in a fixed cell for the elastic constants, 5 runs (10 atoms, 6×6×6 k-mesh, spin-polarised): from 35 s to 3.4 min (both of those: 4 steps) on 16 vCPUs (Intel Xeon), summing to 8.6 min."]}}